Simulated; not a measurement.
{"molecule": "NbBr4", "what": "How niobium tetrabromide ionises, takes up an electron and breaks into ions, in the gas", "formula": "Br4Nb", "about": "Each species is calculated as one molecule in vacuum, in its lowest form found. Molecules are chosen to fill series, and some have never been made.", "series": ["The ions of MBr4, in the gas", "The ions of NbX4, in the gas", "The ions of NbBrₙ, in the gas", "Ions by the loss of Br from MBr4, in the gas", "Ions by the loss of X from NbX4, in the gas", "Ions by the loss of Br from NbBrₙ, in the gas"], "method": {"program": "PySCF 2.15.1, with density fitting. Our own code converges most of its orbitals, by direct minimisation, moves the atoms, and does some of its sums in a faster order.", "structures": "Relaxed in ωB97X-D3(BJ) and def2-TZVP (def2-SVP on C and H past 12 atoms), with core potentials beyond Kr, and with diffuse s and p functions for an anion. Differences of its forces gave the harmonic vibrations. Hirshfeld's charges and spins rest on spherical, spin-restricted Hartree–Fock atoms in their ground configurations, with fractional fillings.", "search": "A neutral's shapes, conformers and spins were searched with the learned potential OrbMol-v2, and then with DFT. Each ion was relaxed in its likely spins, first in def2-SVP, from the neutral's structure, from forms that the potential proposed and, with up to 8 atoms, from stretched and bent ones. It's the lowest form that any start reached, even if its bonds changed. Other isomers weren't searched for, and may lie lower.", "energies": "Differences of single points on those structures, with all electrons and scalar relativity (X2C), in x2c-TZVPPall with diffuse s, p and d functions (on H, x2c-TZVPall with a diffuse s). Each electronic state is the lowest found in ωB97X-D3(BJ), and the other methods start from it. Open shells are unrestricted, and so is a singlet where that was found to lower it. The main method is ωB97M-V, whose VV10 term is added after convergence, and B2GP-PLYP is a double hybrid. Each species has the spin that is lowest in ωB97M-V, unless all three other functionals put another lower. PBE0, and r²SCAN more so, tend to spread a hole or an extra electron too widely, which makes such ions too stable. An anion counts only if it holds its electron, in ωB97M-V and at its own structure, since the energy of one that doesn't depends on the basis.", "CCSD(T)": "On BHandHLYP's determinant of the same state, in x2c-QZVPPall with diffuse s to f functions (on H, x2c-TZVPPall with diffuse s and p). The empty orbitals are cut to the natural ones with fillings over about 10⁻⁴, and MP2 adds the rest. The valence is correlated, with the outer core of groups 1 to 12 and the filled d shell of groups 13 and 14. It isn't extrapolated to a complete basis.", "shared_terms": "Every method's value includes the same spin–orbit shift, from two-component X2C with Boettger's screening, in a split-valence basis, with 30% exact and 70% non-collinear Slater exchange, whose spin part is scaled where a transition metal's spin would otherwise change. In tests that scaling itself lowered a state by up to 0.14 eV (2% of an ionisation energy), and which states had it isn't recorded. The shift can also miss much of a degenerate level's lowering, which matters most in small radicals of heavy metals. Adiabatic values and thresholds are for 0 K, with the same unscaled zero-point energies. Vertical ones have none. An affinity is positive where the anion lies below the neutral.", "neutrals_whose_search_was_refined_in_PBE0-D3(BJ)_in_dft": ["NbBr4", "NbBr3"]}, "checks_against_measurements": ["On 24 measured vertical ionisation energies of transition metals' compounds (d⁰ and d¹⁰ halides and oxides, metallocenes and two carbonyls), ωB97M-V is off by a mean of 0.22 eV (2.3%), which passes the limit of 5% that was set beforehand, as do its trends. It had no case like this one, so this counts as unchecked.", "On 23 measured adiabatic ionisation energies of transition metals' compounds (small oxides, carbonyls, Cp compounds and three monofluorides), ωB97M-V is off by a mean of 0.22 eV (2.9%), which passes the limit of 5% that was set beforehand, as do its trends. It had no case like this one, so this counts as unchecked.", "On 36 measured adiabatic electron affinities of transition metals' compounds (mostly oxides and carbonyls, with only two halides), ωB97M-V is off by a mean of 0.20 eV (9.8%), which passes the limit of 12% that was set beforehand, as do its trends. It had no case like this one, so this counts as unchecked.", "On 14 measured vertical detachment energies (two thirds of them of metal halides' closed-shell anions), ωB97M-V is off by a mean of 0.13 eV (2.7%), but that is too few to judge. It gave no value for 1 more. Its mean signed error is -2.0%, and its largest is 0.22 eV. Its differences between related molecules are 17% off, and 5 of the 5 that are clearly not zero have the right sign. The other methods' mean errors are PBE0-D3(BJ) 11.1% on 14, r²SCAN-D4 15.0% on 14, B2GP-PLYP-D3(BJ) 5.4% on 14, CCSD(T) 1.2% on 14.", "On 16 measured thresholds of dissociative ionisation (of halomethanes, three hydrides and three carbonyls), ωB97M-V is off by a mean of 0.25 eV (2.1%), which passes the limit of 3% that was set beforehand, as do its trends. It had no case like this one, so this counts as unchecked.", "Vertical affinities and the other thresholds have no check of their own."], "check_of_the_search": "120 of these molecules, of up to 25 atoms, were drawn at random and calculated again from other starts, with twice the search. Of 63 main-group ones, 59 kept their ionisation energies and adiabatic affinity within 0.05 eV (about 0.5% of an ionisation energy), and in 1 a value changed by over 0.2 eV or only one search found the ion. Of 57 with a transition metal, 54 kept their ionisation energies and adiabatic affinity within 0.05 eV (about 0.5% of an ionisation energy), and in none a value changed by over 0.2 eV or only one search found the ion.", "check_in_a_second_code": "Psi4 1.11 repeated ωB97M-V's single points for 56 small molecules drawn at random, from its own first guess and with no search for the electronic state. Of 99 adiabatic ionisation energies and affinities, 88 agree within 0.02 eV (about 0.2% of an ionisation energy, or 1% of an affinity), and 9 differ by over 0.1 eV. In 8 of those Psi4's total energies are the higher, as they would be if it stopped in a higher state. The median difference is 0.3 meV. ", "doubts": ["Some of these results are doubtful; see the notes after them."], "ionisation": {"vertical_ionisation_energy": {"eV": {"ωB97M-V": 7.86, "PBE0-D3(BJ)": 7.62, "r²SCAN-D4": 7.37, "B2GP-PLYP-D3(BJ)": 7.31, "CCSD(T)": 7.51}, "agreement": "They agree on its sign, and span 0.55 eV (7% of ωB97M-V's).", "of_which_eV": {"spin–orbit": -0.01}}, "adiabatic_ionisation_energy": {"eV": {"ωB97M-V": 7.68, "PBE0-D3(BJ)": 7.47, "r²SCAN-D4": 7.29, "B2GP-PLYP-D3(BJ)": 7.23, "CCSD(T)": 7.43}, "agreement": "They agree on its sign, and span 0.45 eV (6% of ωB97M-V's).", "of_which_eV": {"zero-point": 0.02, "spin–orbit": -0.01}}, "the_ion's_relaxation_from_the_neutral's_structure_in_ωB97M-V_eV": -0.21, "the_orbital_that_is_emptied_in_ωB97M-V": {"percent_on": {"Nb 4d": 64, "Br 4p": 31, "beyond the free atoms' filled and partly filled shells": 5}, "rms_radius_Å": 1.8, "without_that_electron_it_is_a": "singlet"}}, "attachment": {"vertical_electron_affinity": {"eV": {"ωB97M-V": 2.51, "PBE0-D3(BJ)": 2.39, "r²SCAN-D4": 2.23, "B2GP-PLYP-D3(BJ)": 2.24, "CCSD(T)": 2.36}, "agreement": "They agree on its sign, and span 0.28 eV (11% of ωB97M-V's).", "of_which_eV": {"spin–orbit": -0.01}}, "adiabatic_electron_affinity": {"eV": {"ωB97M-V": 2.92, "PBE0-D3(BJ)": 2.73, "r²SCAN-D4": 2.61, "B2GP-PLYP-D3(BJ)": 2.61, "CCSD(T)": 2.77}, "agreement": "They agree on its sign, and span 0.31 eV (11% of ωB97M-V's).", "of_which_eV": {"zero-point": 0.02, "spin–orbit": -0.01}}, "anion's_vertical_detachment_energy": {"eV": {"ωB97M-V": 3.17, "PBE0-D3(BJ)": 2.99, "r²SCAN-D4": 2.8, "B2GP-PLYP-D3(BJ)": 2.85, "CCSD(T)": 2.97}, "agreement": "They agree on its sign, and span 0.37 eV (12% of ωB97M-V's).", "of_which_eV": {"spin–orbit": -0.01}}, "the_ion's_relaxation_from_the_neutral's_structure_in_ωB97M-V_eV": -0.39, "the_extra_electron's_orbital_in_the_relaxed_anion_in_ωB97M-V": {"percent_on": {"Nb 4d": 69, "Br 4p": 26, "beyond the free atoms' filled and partly filled shells": 5}, "rms_radius_Å": 1.7, "without_that_electron_it_is_a": "doublet"}}, "breaking": {"a_threshold_is": "The least energy that an electron has to bring, for two parts at rest in their lowest forms. An ion can appear later than that, since no barrier or rate of breaking is calculated, and attachment happens only at the molecule's resonances, which aren't calculated either. A negative threshold means that the step gives out energy. To break a bond into neutrals or an ion pair, an electron usually has to excite the molecule first, which can take several eV more than the energy given. Only the breaks that are listed were calculated, and another, such as one within a ligand or the loss of H2 or HX, may need less.", "breaks": [{"parts": [{"species": "NbBr3", "name": "niobium tribromide", "spins": {"NbBr3": "triplet", "NbBr3⁺": "doublet", "NbBr3⁻": "quartet"}, "in_ωB97M-V_eV": {"adiabatic ionisation energy": 7.91, "adiabatic electron affinity": 2.39}}, {"species": "Br", "name": "bromine atom", "spins": {"Br": "doublet", "Br⁺": "triplet", "Br⁻": "singlet"}, "in_ωB97M-V_eV": {"adiabatic ionisation energy": 11.71, "adiabatic electron affinity": 3.23}}], "thresholds": [{"bond dissociation energy at 0 K": "NbBr4 → NbBr3 + Br", "eV": {"ωB97M-V": 3.32, "PBE0-D3(BJ)": 3.52, "r²SCAN-D4": 3.64, "B2GP-PLYP-D3(BJ)": 3.67, "CCSD(T)": 3.47}, "agreement": "They agree on its sign, and span 0.35 eV (11% of ωB97M-V's).", "of_which_eV": {"zero-point": -0.03, "spin–orbit": -0.15}}, {"dissociative ionisation": "e⁻ + NbBr4 → NbBr3⁺ + Br + 2 e⁻", "eV": {"ωB97M-V": 11.23, "PBE0-D3(BJ)": 11.27, "r²SCAN-D4": 11.25, "B2GP-PLYP-D3(BJ)": 11.25, "CCSD(T)": 11.19}, "agreement": "They agree on its sign, and span 0.08 eV (1% of ωB97M-V's).", "of_which_eV": {"zero-point": -0.02, "spin–orbit": -0.16}, "dissociation_energy_of_NbBr4⁺_into_these_in_ωB97M-V_eV": 3.55}, {"dissociative ionisation": "e⁻ + NbBr4 → NbBr3 + Br⁺ + 2 e⁻", "eV": {"ωB97M-V": 15.03, "PBE0-D3(BJ)": 15.27, "r²SCAN-D4": 15.46, "B2GP-PLYP-D3(BJ)": 15.34, "CCSD(T)": 15.15}, "agreement": "They agree on its sign, and span 0.43 eV (3% of ωB97M-V's).", "of_which_eV": {"zero-point": -0.03, "spin–orbit": -0.21}, "dissociation_energy_of_NbBr4⁺_into_these_in_ωB97M-V_eV": 7.35}, {"dissociative attachment": "e⁻ + NbBr4 → NbBr3⁻ + Br", "eV": {"ωB97M-V": 0.94, "PBE0-D3(BJ)": 1.23, "r²SCAN-D4": 1.46, "B2GP-PLYP-D3(BJ)": 1.46, "CCSD(T)": 1.15}, "agreement": "They agree on its sign, and span 0.52 eV (55% of ωB97M-V's).", "of_which_eV": {"zero-point": -0.04, "spin–orbit": -0.14}, "dissociation_energy_of_NbBr4⁻_into_these_in_ωB97M-V_eV": 3.85}, {"dissociative attachment": "e⁻ + NbBr4 → NbBr3 + Br⁻", "eV": {"ωB97M-V": 0.09, "PBE0-D3(BJ)": 0.26, "r²SCAN-D4": 0.32, "B2GP-PLYP-D3(BJ)": 0.43, "CCSD(T)": 0.21}, "agreement": "They agree on its sign, and span 0.34 eV (378% of ωB97M-V's).", "of_which_eV": {"zero-point": -0.03, "spin–orbit": 0.0}, "dissociation_energy_of_NbBr4⁻_into_these_in_ωB97M-V_eV": 3.01}, {"ion pair": "e⁻ + NbBr4 → NbBr3⁺ + Br⁻ + e⁻", "eV": {"ωB97M-V": 8.0, "PBE0-D3(BJ)": 8.01, "r²SCAN-D4": 7.93, "B2GP-PLYP-D3(BJ)": 8.02, "CCSD(T)": 7.93}, "agreement": "They agree on its sign, and span 0.09 eV (1% of ωB97M-V's).", "of_which_eV": {"zero-point": -0.02, "spin–orbit": 0.0}}]}], "notes": ["In ωB97M-V the lowest dissociative ionisation here is e⁻ + NbBr4 → NbBr3⁺ + Br + 2 e⁻, at 11.23 eV. It's the lowest in the other methods too.", "In ωB97M-V the lowest dissociative attachment here is e⁻ + NbBr4 → NbBr3 + Br⁻, at 0.09 eV. It's the lowest in the other methods too."]}, "structures": [{"species": "NbBr4", "spin": "doublet", "⟨S²⟩_in_ωB97M-V": 0.75, "in_ωB97X-D3(BJ)": {"parts": [{"part": "Nb", "count": 1, "Hirshfeld_charge_e": 0.55, "Hirshfeld_spin": 0.79}, {"part": "Br", "count": 4, "distances_Å": {"Nb–Br": 2.4}, "Hirshfeld_charge_e": -0.14, "Hirshfeld_spin": 0.05}], "angles_degrees": {"Br–Nb–Br": [107, 115]}, "zero_point_energy_eV": 0.097, "harmonic_wavenumbers_cm⁻¹": "36 53 59 75 76 251 319 347 348", "atoms_Å": "Nb 0.000 0.000 0.000; Br -0.082 1.901 -1.464; Br -1.245 0.229 2.039; Br 2.301 -0.289 0.619; Br -0.971 -1.842 -1.194"}}, {"species": "NbBr4⁺", "spin": "singlet", "spins_relaxed": ["singlet", "triplet"], "starts_relaxed": {"by the learned potential": 24, "by DFT": 9}, "in_ωB97X-D3(BJ)": {"parts": [{"part": "Nb", "count": 1, "Hirshfeld_charge_e": 0.69}, {"part": "Br", "count": 4, "distances_Å": {"Nb–Br": 2.328}, "Hirshfeld_charge_e": 0.08}], "angles_degrees": {"Br–Nb–Br": [109, 110]}, "zero_point_energy_eV": 0.117, "harmonic_wavenumbers_cm⁻¹": "79 79 89 90 90 284 391 392 392", "atoms_Å": "Nb 0.000 0.000 0.000; Br -0.067 2.145 -0.903; Br -0.865 0.043 2.161; Br 2.204 -0.748 0.060; Br -1.268 -1.441 -1.318"}}, {"species": "NbBr4⁻", "spin": "triplet", "⟨S²⟩_in_ωB97M-V": 2.01, "spins_relaxed": ["singlet", "triplet"], "electronic_energies_of_other_low_spins_over_this_one_eV": {"singlet": {"ωB97M-V": 0.32, "PBE0-D3(BJ)": 0.37, "r²SCAN-D4": 0.44, "B2GP-PLYP-D3(BJ)": 0.37, "note": "This is a mixture of spins (⟨S²⟩ is 1.00 in ωB97M-V), so the pure singlet's gap may differ much. It's probably about twice as large."}}, "starts_relaxed": {"by the learned potential": 24, "by DFT": 15}, "in_ωB97X-D3(BJ)": {"parts": [{"part": "Nb", "count": 1, "Hirshfeld_charge_e": 0.37, "Hirshfeld_spin": 1.63}, {"part": "Br", "count": 4, "distances_Å": {"Nb–Br": 2.502}, "Hirshfeld_charge_e": -0.34, "Hirshfeld_spin": 0.09}], "angles_degrees": {"Br–Nb–Br": [109, 110]}, "zero_point_energy_eV": 0.082, "harmonic_wavenumbers_cm⁻¹": "41 42 60 60 61 208 281 282 282", "atoms_Å": "Nb 0.000 0.000 0.000; Br -0.041 -2.070 1.405; Br -1.647 1.653 0.903; Br 2.291 1.003 0.044; Br -0.604 -0.587 -2.356"}}], "notes_on_the_results": {"doubts": ["ωB97M-V is 0.36 eV from CCSD(T) for the vertical ionisation energy, so the main value is unsure."]}, "run_times": ["ωB97X-D3(BJ) relaxations of a neutral species, with its vibrations, and its single points in four functionals and with spin–orbit coupling, and its ions at that structure, its Hartree–Fock orbitals and its dipole in small fields, in PySCF, 2 runs (4 to 5 atoms): 1,006 to 1,600 s each on 8 vCPUs (AMD EPYC).", "CCSD(T) in a quadruple-zeta basis, in PySCF, 12 runs (4 to 5 atoms): 235 to 3,536 s each on 16 vCPUs (AMD EPYC).", "search over the ions' shapes, conformers and spins, with the learned potential OrbMol-v2, 2 runs (4 to 5 atoms): 15 to 23 s each on 4 vCPUs (AMD EPYC, Intel Xeon).", "ωB97X-D3(BJ) relaxations of a cation, with its vibrations, and its single points in four functionals and with spin–orbit coupling, in PySCF, 2 runs (4 to 5 atoms): 879 to 1,136 s each on 8 vCPUs (AMD EPYC).", "ωB97X-D3(BJ) relaxations of an anion, with its vibrations, and its single points in four functionals and with spin–orbit coupling, in PySCF, 2 runs (4 to 5 atoms): 1,317 to 3,539 s each on 8 vCPUs (AMD EPYC).", "ωB97X-D3(BJ) relaxations of a neutral species, with its vibrations, and its single points in four functionals and with spin–orbit coupling, and its ions at that structure, its Hartree–Fock orbitals and its dipole in small fields, in PySCF (1 atoms): 18 s on 4 vCPUs (AMD EPYC).", "CCSD(T) in a quadruple-zeta basis, in PySCF, 3 runs (1 atoms): 13 to 16 s each on 4 vCPUs (AMD EPYC).", "ωB97X-D3(BJ) relaxations of a cation, with its vibrations, and its single points in four functionals and with spin–orbit coupling, in PySCF (1 atoms): 17 s on 4 vCPUs (AMD EPYC).", "ωB97X-D3(BJ) relaxations of an anion, with its vibrations, and its single points in four functionals and with spin–orbit coupling, in PySCF (1 atoms): 22 s on 4 vCPUs (AMD EPYC)."]}